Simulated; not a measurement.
{"reaction": "Sn(NEtMe)4 + H2O → Sn(NEtMe)3(OH) + HNEtMe", "what": "Exchange of NEtMe in tetrakis(ethylmethylamido)tin with H2O, in the gas", "ligands": {"NEtMe": "ethylmethylamido", "OH": "hydroxo"}, "about": "Each species is calculated as one uncharged molecule in vacuum, in its lowest form found, whatever its form in a real solid, liquid or vapour. Molecules are chosen to fill series, and some have never been made.", "series": ["Exchange of NEtMe in M(NEtMe)4 with H2O, in the gas", "Exchange of X in SnX4 with H2O, in the gas", "Exchange of NEtMe in Sn(NEtMe)4 with a co-reactant, in the gas"], "method": {"program": "The DFT code, in Gaussian basis sets, with all electrons and scalar relativity (X2C).", "structures": "Shapes, conformers and spins were searched with the learned potential OrbMol-v2. The lowest few of each spin were then relaxed in PBE0-D3(BJ), which also gave the harmonic vibrations. That used x2c-TZVPPall on C and H, and the energies' basis on other atoms.", "energies": "Single points on those structures, each with a search for lower electronic states, in x2c-TZVPPall (quadruple zeta from K on) with added diffuse functions, and with no counterpoise correction. Open shells are unrestricted, and so is a singlet where that lowers it. Each species has the spin that is lowest in ωB97M-V, which is the main method. ωB97M(2) is a double hybrid.", "thermal_terms": "An ideal gas at 1 bar, of rigid rotors with PBE0-D3(BJ)'s unscaled harmonic vibrations. The entropy of modes under about 100 cm⁻¹ is damped by Grimme's formula. Only one conformer counts, so entropies and free energies of floppy molecules are rough. All the methods share these terms, and the spin–orbit shift.", "charges_and_bond_orders": "Intrinsic charges and spin populations come from the DFT code's own form of intrinsic atomic orbitals, and bond orders are Wiberg–Mayer indices in similar orbitals.", "spin_orbit_coupling": "Its shift is that of self-consistent two-component PBE0, in a triple-zeta basis with spin–orbit core potentials on heavy atoms. A light degenerate radical has its first-order lowering instead, and a free F, Cl or Br atom has its hydride's shift plus that lowering (an atom's from the DFT code's built-in PBE atom)."}, "check_against_measurements": "This reaction counts as unchecked, as the check had too few cases like it. On 30 measured exchange enthalpies (nearly all the mean, per ligand, of replacing all of a centre's halides, methyls or hydrides with HF or water), ωB97M-V is off by a mean of 5 kJ/mol (11%), and passes the marks that were set beforehand.", "check_of_the_search": "Of 139 random reactions that were searched again, with 2.5 times the effort and other random starts, 0 of 263 species and 2 of 32 saddles came out over 4 kJ/mol lower. The largest fall in a barrier was 41 kJ/mol (13%). The reaction enthalpies moved by a mean of 0.1 kJ/mol (0.04%). That leaves out 1 whose repeat hadn't ended.", "products_less_reactants": {"enthalpy_at_298_K_kJ_per_mol": {"ωB97M-V": -30.2, "PBE0-D3(BJ)": -29.9, "r²SCAN-D4": -38.0, "ωB97M(2)": -31.5}, "agreement": "The 4 values agree on its sign. They span 8 kJ/mol, or 27% of ωB97M-V's.", "its_parts_kJ_per_mol": {"ωB97M-V electronic energy": -33.1, "spin–orbit shift": 0.1, "PBE0-D3(BJ) zero-point energy": 7.2, "heating to 298 K": -4.5}, "PBE0-D3(BJ)_entropy_at_298_K_J_per_mol_K": 40, "ωB97M-V_Gibbs_energy_at_1_bar_kJ_per_mol": {"298 K": -42, "500 K": -52, "700 K": -61}, "D3(BJ)_dispersion's_part_of_PBE0's_value_kJ_per_mol": 18.9}, "barrier": {"path": "One step, in the reactant's spin, in which one molecule of the co-reactant binds to the centre, and passes a hydrogen to the leaving ligand's donor atom. No other mechanism was searched, and one may be faster. Any complex of the two reactants isn't calculated here. Where a Lewis acid meets a base such as NH3 or H2O, the barrier from their complex can be higher by 100 kJ/mol or more.", "search": "It's the lowest found in 48 tries with the learned potential OrbMol-v2, refined in PBE0-D3(BJ). Only the potential's own saddle, which lies close by, was followed downhill to both sides.", "check_against_measurements": "This kind of step is unchecked, as the check had no such case. A check on 9 measured activation energies (of β-hydride elimination from alkyls of B, Al and Ga, and of the decay of SiH4, Si2H6 and GeH4) missed its marks, as only 5 gave a saddle in PBE0. With ωB97M-V added for such saddles, 9 of the same cases give one, and ωB97M-V is off by a mean of 10 kJ/mol (6.3%), and most on Si2H6, whose saddle lies under its products. Its changes between like molecules are 83% off, and too few are clear for a verdict.", "notes": ["The saddle lies below the separate reactants, which first bind to each other."], "from_the_separate_reactants_to_the_saddle_without_tunnelling": {"enthalpy_at_298_K_kJ_per_mol": {"ωB97M-V": -1.4, "PBE0-D3(BJ)": -8.1, "r²SCAN-D4": -18.5, "ωB97M(2)": -0.8}, "agreement": "The 4 values leave its sign open, as at least one is within 4 kJ/mol of zero. They span 18 kJ/mol.", "its_parts_kJ_per_mol": {"ωB97M-V electronic energy": 2.2, "spin–orbit shift": 0.1, "PBE0-D3(BJ) zero-point energy": 3.4, "heating to 298 K": -7.1}, "PBE0-D3(BJ)_entropy_at_298_K_J_per_mol_K": -177, "ωB97M-V_Gibbs_energy_at_1_bar_kJ_per_mol": {"298 K": 51, "500 K": 86, "700 K": 120}, "D3(BJ)_dispersion's_part_of_PBE0's_value_kJ_per_mol": -15.7}, "saddle_in_PBE0-D3(BJ)": {"imaginary_wavenumber_cm⁻¹": 878, "breaking": [{"bond": "O–H", "length_Å": 1.191, "order": 0.43}, {"bond": "Sn–N", "length_Å": 2.166, "order": 0.55}], "forming": [{"bond": "N–H", "length_Å": 1.293, "order": 0.42}, {"bond": "Sn–O", "length_Å": 2.402, "order": 0.24}], "moving_hydrogen's_intrinsic_charge_e": 0.33, "centre's_intrinsic_charge_e": 1.47, "atoms_Å": "Sn 0.000 0.000 0.000; C -2.011 2.381 -1.957; C -0.569 2.501 -1.484; N 0.208 1.279 -1.548; C 0.569 0.891 -2.890; H -2.072 2.009 -2.981; H -2.569 1.695 -1.314; H -2.512 3.352 -1.924; H -0.565 2.871 -0.457; H -0.051 3.260 -2.087; H 1.167 -0.018 -2.876; H -0.296 0.707 -3.543; H 1.161 1.689 -3.357; C -2.339 1.508 3.258; C -1.963 1.495 1.783; N -0.562 1.224 1.545; C 0.306 2.290 1.973; H -1.814 2.294 3.804; H -2.096 0.553 3.728; H -3.411 1.685 3.377; H -2.554 0.730 1.274; H -2.253 2.465 1.340; H -0.017 3.275 1.596; H 1.325 2.131 1.620; H 0.359 2.372 3.067; C -2.084 -1.609 -2.096; C -1.898 -2.278 -0.752; N -1.477 -1.371 0.286; C -1.566 -1.961 1.600; H -1.143 -1.210 -2.478; H -2.801 -0.790 -2.022; H -2.456 -2.327 -2.830; H -2.856 -2.715 -0.436; H -1.212 -3.140 -0.859; H -1.227 -1.255 2.360; H -0.974 -2.885 1.705; H -2.608 -2.222 1.831; C 1.909 -0.595 3.190; C 2.102 -1.350 1.888; N 1.983 -0.554 0.671; C 3.074 0.385 0.471; H 2.003 -1.278 4.035; H 0.922 -0.131 3.222; H 2.658 0.189 3.316; H 1.365 -2.157 1.826; H 3.089 -1.832 1.884; H 4.025 -0.155 0.397; H 3.167 1.113 1.281; H 2.917 0.935 -0.458; O 1.177 -1.631 -1.314; H 1.817 -1.317 -0.359; H 0.841 -2.526 -1.258"}}, "rates": {"method": "Transition-state theory for this one path, with no tunnelling or recrossing, for a free precursor molecule in 100 Pa of the co-reactant. It's capped where the step or its reverse would outrun the collisions of hard spheres 5 Å across. Where the two bind by over about 90 kJ/mol, most of the precursor can be held as their complex, and reacts more slowly than this. It's the forward rate alone, in the high-pressure limit, so a small molecule at a reactor's pressure can be far slower, and a surface far faster. The rates aren't checked against measurements, and an error of 10 kJ/mol changes one 8-fold at 300 °C. The methods share their entropies, whose error can be tenfold too, and isn't in the spread.", "200 °C": {"log10_of_the_rate_per_s": {"ωB97M-V": 1.0, "PBE0-D3(BJ)": 1.7, "r²SCAN-D4": 2.9, "ωB97M(2)": 0.9}, "spread_across_methods_in_powers_of_ten": 2.0, "in_ωB97M-V": {"set_by": "the saddle", "ΔH_kJ_per_mol": -1, "log10_of_the_prefactor_of_exp(−ΔH/RT)_per_s": 0.8}}, "300 °C": {"log10_of_the_rate_per_s": {"ωB97M-V": 1.1, "PBE0-D3(BJ)": 1.7, "r²SCAN-D4": 2.7, "ωB97M(2)": 1.1}, "spread_across_methods_in_powers_of_ten": 1.6, "in_ωB97M-V": {"set_by": "the saddle", "ΔH_kJ_per_mol": -1, "log10_of_the_prefactor_of_exp(−ΔH/RT)_per_s": 1.0}}, "400 °C": {"log10_of_the_rate_per_s": {"ωB97M-V": 1.2, "PBE0-D3(BJ)": 1.7, "r²SCAN-D4": 2.5, "ωB97M(2)": 1.2}, "spread_across_methods_in_powers_of_ten": 1.4, "in_ωB97M-V": {"set_by": "the saddle", "ΔH_kJ_per_mol": 0, "log10_of_the_prefactor_of_exp(−ΔH/RT)_per_s": 1.2}}}, "species": [{"species": "Sn(NEtMe)4", "name": "tetrakis(ethylmethylamido)tin", "formula": "C12H32N4Sn", "spin": "singlet", "starts_relaxed": {"by the learned potential": 48, "by DFT, until clearly higher": 2}, "in_PBE0-D3(BJ)": {"bonds_to_the_centre": [{"ligand": "NEtMe", "count": 3, "distances_Å": {"Sn–N": 2.018}, "bond_order": 0.78, "relaxed_force_constant_N_per_m": 256, "ligand's_intrinsic_charge_e": -0.38}, {"ligand": "NEtMe", "count": 1, "distances_Å": {"Sn–N": 2.042}, "bond_order": 0.75, "relaxed_force_constant_N_per_m": 233, "ligand's_intrinsic_charge_e": -0.36}], "angles_degrees": {"N–Sn–N": [105, 106, 110, 111, 112, 113]}, "centre's_charge_e": {"intrinsic": 1.46, "Bader": 2.18}, "dipole_moment_D": 0.57, "highest_filled_level_eV": -5.69, "orbital_gap_eV": 5.45, "zero_point_energy_kJ_per_mol": 1156.3, "entropy_at_298_K_J_per_mol_K": 709, "strongest_harmonic_infrared_bands_[cm⁻¹,km/mol]": [[1027, 174], [1248, 113], [2947, 359], [2956, 237], [3119, 110]], "atoms_Å": "Sn 0.000 0.000 0.000; C 0.684 3.050 -2.787; C -0.278 1.995 -2.262; N 0.382 0.789 -1.817; C 0.802 -0.088 -2.881; H 1.388 3.345 -2.006; H 1.262 2.679 -3.636; H 0.142 3.938 -3.118; H -1.015 1.757 -3.048; H -0.850 2.413 -1.429; H 1.222 -1.015 -2.481; H -0.028 -0.366 -3.549; H 1.583 0.365 -3.505; C -3.340 1.903 1.763; C -2.109 1.021 1.899; N -1.036 1.402 1.007; C -0.315 2.582 1.422; H -3.730 1.859 0.744; H -3.115 2.947 1.991; H -4.125 1.578 2.450; H -1.766 1.042 2.947; H -2.387 -0.016 1.693; H -0.957 3.470 1.408; H 0.522 2.782 0.749; H 0.100 2.491 2.439; C -3.000 -0.656 -1.236; C -2.082 -1.856 -1.138; N -1.079 -1.731 -0.100; C -0.332 -2.959 0.060; H -2.450 0.261 -1.468; H -3.539 -0.499 -0.301; H -3.731 -0.803 -2.032; H -2.686 -2.746 -0.913; H -1.625 -2.048 -2.125; H 0.451 -2.847 0.811; H 0.148 -3.303 -0.871; H -0.997 -3.765 0.395; C 0.793 -0.863 3.005; C 1.991 -0.991 2.090; N 1.820 -0.306 0.835; C 2.987 -0.369 -0.008; H 0.977 -1.375 3.951; H -0.105 -1.312 2.567; H 0.577 0.185 3.221; H 2.223 -2.061 1.940; H 2.872 -0.570 2.597; H 3.259 -1.398 -0.296; H 3.855 0.058 0.511; H 2.831 0.211 -0.918"}}, {"species": "H2O", "name": "water", "formula": "H2O", "smiles": "O", "spin": "singlet"}, {"species": "Sn(NEtMe)3(OH)", "name": "tris(ethylmethylamido)(hydroxo)tin", "formula": "C9H25N3OSn", "spin": "singlet", "starts_relaxed": {"by the learned potential": 80, "by DFT, until clearly higher": 2}, "in_PBE0-D3(BJ)": {"bonds_to_the_centre": [{"ligand": "NEtMe", "count": 3, "distances_Å": {"Sn–N": 2.017}, "bond_order": 0.78, "relaxed_force_constant_N_per_m": 263, "ligand's_intrinsic_charge_e": -0.35}, {"ligand": "OH", "count": 1, "distances_Å": {"Sn–O": 1.973}, "bond_order": 0.71, "relaxed_force_constant_N_per_m": 306, "ligand's_intrinsic_charge_e": -0.49}], "angles_degrees": {"N–Sn–N": [106, 113, 117], "N–Sn–O": [102, 108, 111]}, "centre's_charge_e": {"intrinsic": 1.54, "Bader": 2.23}, "dipole_moment_D": 1.41, "highest_filled_level_eV": -5.96, "orbital_gap_eV": 5.68, "zero_point_energy_kJ_per_mol": 902.4, "entropy_at_298_K_J_per_mol_K": 629, "strongest_harmonic_infrared_bands_[cm⁻¹,km/mol]": [[2930, 165], [2958, 206], [2984, 164], [2996, 137], [3020, 115]], "atoms_Å": "Sn 0.000 0.000 0.000; C 0.456 -0.227 -3.145; C 0.822 -1.534 -2.476; N 0.304 -1.640 -1.134; C 0.657 -2.880 -0.483; H 0.823 -0.203 -4.172; H 0.900 0.631 -2.627; H -0.627 -0.090 -3.169; H 0.421 -2.367 -3.070; H 1.919 -1.656 -2.492; H 1.746 -3.037 -0.426; H 0.257 -2.907 0.531; H 0.236 -3.731 -1.033; C 3.440 -0.292 0.969; C 2.907 0.607 -0.139; N 1.615 1.218 0.107; C 1.622 2.209 1.161; H 3.560 0.253 1.906; H 4.414 -0.705 0.696; H 2.759 -1.127 1.155; H 3.629 1.413 -0.331; H 2.845 0.030 -1.067; H 0.649 2.704 1.223; H 1.848 1.812 2.160; H 2.366 2.984 0.936; C -3.214 -0.608 -0.173; C -2.796 0.609 -0.968; N -1.549 1.192 -0.520; C -1.242 2.411 -1.234; H -4.168 -0.990 -0.541; H -2.486 -1.419 -0.261; H -3.334 -0.365 0.885; H -3.575 1.379 -0.884; H -2.753 0.344 -2.039; H -1.248 2.278 -2.328; H -1.983 3.185 -0.998; H -0.257 2.788 -0.957; O -0.395 -0.784 1.767; H -1.176 -0.393 2.160"}}, {"species": "HNEtMe", "name": "ethylmethylamine", "formula": "C3H9N", "smiles": "CCNC", "spin": "singlet"}], "run_times": ["search over shapes, conformers and spins, with the learned potential OrbMol-v2, 4 runs (3 to 49 atoms): 13 to 1,143 s each on 4 vCPUs (AMD EPYC).", "PBE0-D3(BJ) relaxations and vibrations, in the DFT code (49 atoms): 687 s on 32 vCPUs (AMD EPYC).", "single points in four functionals, with PBE0's charges and bond orders, in the DFT code, 2 runs (49 to 52 atoms): 277 to 300 s each on 32 vCPUs (AMD EPYC).", "PBE0-D3(BJ) relaxations and vibrations, in the DFT code, 2 runs (3 to 13 atoms): 7 to 25 s each on 4 vCPUs (AMD EPYC).", "single points in four functionals, with PBE0's charges and bond orders, in the DFT code, 2 runs (3 to 13 atoms): 13 to 39 s each on 4 vCPUs (AMD EPYC).", "PBE0-D3(BJ) relaxations and vibrations, in the DFT code (39 atoms): 640 s on 16 vCPUs (AMD EPYC).", "single points in four functionals, with PBE0's charges and bond orders, in the DFT code (39 atoms): 342 s on 16 vCPUs (AMD EPYC).", "PBE0 single points without and with spin–orbit coupling, in the DFT code, 3 runs (39 to 52 atoms): 36 to 66 s each on 16 vCPUs (AMD EPYC).", "PBE0 single points without and with spin–orbit coupling, in the DFT code, 2 runs (3 to 13 atoms): 3 to 6 s each on 4 vCPUs (AMD EPYC).", "search for the saddle point, with the learned potential OrbMol-v2 (52 atoms): 5,150 s on 4 vCPUs (AMD EPYC).", "PBE0-D3(BJ) saddle search and vibrations, in the DFT code (52 atoms): 531 s on 32 vCPUs (AMD EPYC)."]}